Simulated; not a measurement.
{"formula": "NiIr2", "space_group": "Cmcm", "property": "altermagnetism and spin splitting", "method": {"name": "r²SCAN", "program": "dft", "known_error": "Its classing of a given order agreed with a second analysis for all 137 antiferromagnets in our tests, so it is as sure as the calculated order and structure."}, "notes": ["The values leave out spin–orbit coupling."], "caution": "The crystal's structure or ground state is in some doubt; see the notes after the results.", "values": {"is_altermagnet": false, "largest_spin_moment_within_a_sphere_μB": 0.33}, "structure": {"cell": {"a": 7.895, "b": 4.563, "c": 4.359}, "sites": [["Ni", "4c", 0, 0.1717, 0.25], ["Ir", "8g", 0.1635, 0.6745, 0.25]], "relaxed_in": "r²SCAN", "starting_structure": "a calculated one from the Alexandria database"}, "ground_state": {"method": "r²SCAN", "program": "dft", "energy_above_hull_meV_per_atom": 71, "magnetic_order": "antiferromagnetic", "kind_of_order_is_decided_in_this_method": false}, "notes_on_the_results": {"notes": ["In the calculated order, spins are parallel out to 4.36 Å, and opposed in 4/5 of the Ni–Ni pairs at 4.56 Å and in all at 5.93 Å. The real crystal's pattern can be another.", "It isn't an altermagnet, since a translation takes one spin's atoms to the other's, which makes the two spins' bands the same at every k-point. None of the orders that were searched is one.", "The remaining notes are on the crystal's structure and ground state.", "Another structure of this formula, one from Alexandria in space group Immm, lies 64 meV per atom below the crystal.", "The magnetic order is undecided, since the lowest states are too close to rank with confidence. Only some starts reach its moments, and DFT often gives such a metal moments that the real one lacks, so this one's may not be real.", "Spin–orbit coupling takes the ground state's largest spin moment from 0.38 to 0.17 μB."]}}